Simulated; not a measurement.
{"formula": "RuC4O4", "space_group": "Ibam", "property": "point defect", "of": {"defect": "O vacancy", "site": ["O", "8j", 0.0904, 0.4045, 0]}, "method": {"name": "DD-RSH-CAM supercell at one k-point, with the atoms held where r²SCAN+rVV10 left them after a search in PBEsol, and corrected for its size", "program": "VASP 6.6.1, with our DFT code for the band gap and the permittivities, and pydefect 0.10.1 for the correction", "known_error": "Seven anion vacancies' levels were 0.2 eV from measured ones on average."}, "notes": ["Charges from +2 to −2 were calculated, in a supercell of 90 atoms whose images lie 11.6 Å apart. There, at one mean-value k-point, away from Γ, VASP relaxed eleven defect structures with PBEsol, and then, with r²SCAN+rVV10, the best at each charge that the defect held. A relaxation stops, often at its first step in the second functional, once it is predicted to gain under 4 meV more in the first or 8 meV in the second, and that gain is counted. One that runs out of steps may have up to 50 meV left. The size correction (after Kumagai and Oba) uses a static permittivity of 3.4 to 11.5 by axis. Of two sites it is on the one that is lowest at a charge of 0, by 0.06 eV in PBEsol. Its other charges were started only there, and on another site its levels may differ.", "VASP then ran DD-RSH-CAM on three of the defect's structures and on the perfect cell, with the atoms held. Those are the states that were stable in r²SCAN or might become so, and the hybrid hasn't tested any other charge. The valence-band top is the perfect cell's highest level, moved by r²SCAN's step from its k-point to the true top, and the gap of 4.3 eV is DD-RSH-CAM's by our DFT code. DD-RSH-CAM's share of exact exchange falls from 100% at short range to 28% at long range, which is the inverse of the crystal's electronic permittivity, and is half way between at 0.4 Å. Where a band edge is made of d levels whose shell isn't full, DD-RSH-CAM's gap can be far too wide: by 1 to 3 eV in the monoxides from MnO to NiO (Liu et al., 2020, J. Phys.: Condens. Matter 32, 015502). In our tests it is 0.7 eV too wide in TiO₂, whose shell is empty, and in LiCoO₂, whose cobalt has no moment, it is 6.5 eV where HSE06 gives 4.2.", "Only the nearest neighbours are listed, so longer bonds may be left out.", "The remaining notes are on the crystal's structure and ground state.", "The gap in r²SCAN+rVV10 is typically 20 to 30% too narrow, by our tests."], "caution": "Some of these results are doubtful; see the notes after them.", "structure": {"cell": {"a": 6.768, "b": 13.975, "c": 5.726}, "sites": [["Ru", "4c", 0, 0, 0], ["C", "8j", 0.1211, 0.1257, 0], ["C", "8j", 0.2578, 0.9403, 0], ["O", "8j", 0.0904, 0.4045, 0], ["O", "8j", 0.1923, 0.1998, 0]], "relaxed_in": "r²SCAN+rVV10", "starting_structure": "a calculated one from the Materials Project"}, "values": {"host_band_gap_eV": 4.31, "stable_charges": [0, -1, -2], "transition_levels": [{"charges": "0/-1", "above_valence_band_eV": 1.81, "below_conduction_band_eV": 2.5}, {"charges": "-1/-2", "above_valence_band_eV": 2.4, "below_conduction_band_eV": 1.91}]}, "ground_state": {"method": "r²SCAN+rVV10", "program": "our DFT code", "energy_above_hull_meV_per_atom": 230, "magnetic_order": "none"}, "notes_on_the_results": {"notes": ["As the Fermi level rises through the gap, the defect's charge goes from 0 to −1, then −2. (0/−1) lies 1.81 eV above the valence-band top and 2.50 eV below the conduction-band bottom. (−1/−2) lies 2.40 eV above the valence-band top and 1.91 eV below the conduction-band bottom. No positive state was found to be stable in the gap.", "Counting from the valence-band top, the study from r²SCAN+rVV10's energies, in HSE06's gap of 3.1 eV, has (0/−1) at 1.08 eV; (−1/−2) at 1.69 eV. That puts (0/−1) 2.03 eV and (−1/−2) 1.42 eV below HSE06's conduction-band bottom.", "At a charge of 0, one C atom nearby moves 2.4 Å away from the site, and then has 2 C at 1.30 to 1.56 Å. At a charge of −1, with one unpaired electron and 71% of the atoms' spin on two Ru, one C atom nearby moves 2.2 Å away from the site, and then has 2 C at 1.30 to 1.54 Å. At a charge of −2, one C atom nearby moves 2.0 Å away from the site, and then has 2 C at 1.30 to 1.54 Å.", "At a charge of 0, DD-RSH-CAM leaves a force of 2.2 eV/Å, net of any in the perfect cell, on an atom, so that state might gain up to some tenths of an eV by relaxing."]}, "run_times": {"this_property": ["Our DFT code, r²SCAN DFPT permittivity and Born charges with their ground state (18 atoms, 72 k-points, further k-points of its own for the field's response): 13 s on 16 vCPUs (AMD EPYC).", "Our DFT code, RPA@r²SCAN dielectric matrix at one q-point with its ground state (18 atoms, 4 k-points, 1,130 empty bands, 150 eV screening cutoff): 23 s on 16 vCPUs (AMD EPYC).", "Our DFT code, DD-RSH-CAM single point (18 atoms, 32 k-points): 44 s on 16 vCPUs (Intel Xeon).", "Our DFT code, DD-RSH-CAM's screened stand-in single point with band energies (18 atoms, 32 k-points, bands at 1 k-point): 68 s on 16 vCPUs (AMD EPYC).", "Our DFT code, r²SCAN single point, 2 runs (18 atoms): 6 s (32 k-points) and 21 s (147 k-points) on 4 vCPUs.", "Our DFT code, r²SCAN single point with band energies (18 atoms, 32 k-points, bands at 62 k-points): 7 s on 16 vCPUs (AMD EPYC).", "Our DFT code, r²SCAN single point with band energies (18 atoms, 32 k-points, bands at 15 k-points): 20 s on 4 vCPUs (Intel Xeon).", "Our DFT code, HSE06 single point with band energies (18 atoms, 32 k-points, bands at 1 k-point): 43 s on 16 vCPUs (AMD EPYC).", "Our DFT code, r²SCAN single point with band energies (18 atoms, 75 k-points, bands at 4 k-points): 10 s on 4 vCPUs (Intel Xeon 6975P-C).", "Our DFT code, r²SCAN DFPT Γ-point phonons, permittivity and Born charges with their ground state (18 atoms, 72 k-points, further k-points of its own for the field's response): 41 s on 16 vCPUs (AMD EPYC).", "pydefect, finite-size charge corrections, 13 runs: 2 to 4 s each on 4 vCPUs, summing to 30 s.", "Its runs, timed or not, include those on the perfect crystal, and the semilocal search for the defect's structures."]}}